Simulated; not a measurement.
{"material": "amorphous Sc₀.₈Nb₀.₂O₁.₇ on 4H-SiC", "family": "amorphous insulators on GaN and silicon carbide", "design": {"channel": "4H-SiC", "host": "Sc", "guest": "Nb", "share": 0.2, "nitrogen": 0}, "what": "one cell of amorphous Sc₀.₈Nb₀.₂O₁.₇", "formula": "Nb8Sc32O68", "method": "Quenched from the melt with the learned potential PET-MAD, which also gave the vibrations, and relaxed with its cell in r²SCAN (our DFT code). The gap with vibrations is from one snapshot, so its difference from the gap at rest is noisy. A gap is at Γ. It passes over one filled level for every 20 anions, and up to as many empty ones that are spread over fewer than ten atoms. Our DFT code is version 0.2.0, and VASP is version 6.6.1, in our patched build r10. PET-MAD gives forces in two ways, as the gradient of its energy and by a quicker direct prediction, which needn't agree with it. This cell was quenched with the gradient, and the glasses in the method's own check against measurements with the direct forces. The optical permittivity is from r²SCAN in VASP.", "check_against_measurements": {"summary": "Barriers for holes were compared with 18 photoemission values from three groups, mostly of simple oxides on GaN. A change of insulator within one group's values was 0.63 eV off, against 1.03 eV for predicting no change, but among the metal oxides alone it was hardly better than predicting no change. Barriers for electrons failed the same check (1.6 eV off, no better than no change), and oxynitrides, the interface's own dipole and the other properties are unchecked.", "properties": {"barrier for holes": {"bar": "missed, with an error in a change of 0.63 eV, where 0.5 was allowed and predicting no change gives 1.03", "least_change_taken_as_resolved": "0.65 eV"}}, "failed": {"barrier for electrons": "an error in a change of 1.63 eV, against a bar of 0.50 and 1.60 for predicting no change"}}, "known_limit": "Against 12 measured cases on GaN and SiC, ten of this method's conduction edges were within about 0.8 eV, as often high as low. MgO's was about 3 eV too low, and that of an oxide of Al and Ti 1.5 eV too high. So a change in the barrier for electrons between insulators was no better than predicting none.", "caveats": ["By our own rule, a cell is partly crystallised if its cations' strongest Bragg peak is over half a perfect crystal's. Glassy ones have 0.15 to 0.4 of it, and some lie between.", "The hybrid's gaps of these glasses can miss those of real films by about 2 eV either way. Silica's is 9.9 eV against a measured 8.9 (Afanas'ev and Stesmans, 2000), and MgO's barriers on GaN are 2.3 eV for holes and 0.1 for electrons, against a measured 1.2 and 2.8 (Supardan and colleagues, 2019)."], "quench_ps": 13.8, "partly_crystallised": false, "density_g_cm3": 3.815, "optical_permittivity_zz": 4.151, "gap_ev": {"r2scan": 3.939, "hse06": 5.043, "dielectric_dependent_pbe0": 5.728, "dielectric_dependent_pbe0_with_vibrations": 5.446}, "cations": {"Nb": {"anions_around": 5.375, "median_bond_angstrom": 1.938}, "Sc": {"anions_around": 6.0, "median_bond_angstrom": 2.115}}, "largest_force_left_ev_angstrom": 0.028, "structure_from_learned_potential": {"lattice_angstrom": [[11.217, 0.0, 0.0], [0.0, 11.217, 0.0], [0.0, 0.0, 11.217]], "sites_fractional": [["O", 0.5163, 0.2564, 0.2428], ["Nb", 0.0594, 0.2539, 0.9298], ["O", 0.5602, 0.0095, 0.4816], ["O", 0.9735, 0.6253, 0.0412], ["Sc", 0.5845, 0.5373, 0.1001], ["Nb", 0.5104, 0.3753, 0.8575], ["O", 0.2234, 0.7506, 0.6135], ["O", 0.9121, 0.2091, 0.8644], ["Sc", 0.9917, 0.8137, 0.7764], ["O", 0.1095, 0.6721, 0.8138], ["O", 0.394, 0.1118, 0.3599], ["Sc", 0.8195, 0.2572, 0.5101], ["Sc", 0.6767, 0.9487, 0.0838], ["O", 0.1037, 0.4255, 0.9038], ["O", 0.8793, 0.9632, 0.7716], ["O", 0.7449, 0.6115, 0.0682], ["Sc", 0.8693, 0.0703, 0.2567], ["Sc", 0.3414, 0.1835, 0.1675], ["O", 0.749, 0.8846, 0.6014], ["O", 0.1166, 0.4889, 0.6611], ["O", 0.6957, 0.3983, 0.1593], ["O", 0.0103, 0.8537, 0.9589], ["O", 0.7978, 0.4053, 0.3998], ["O", 0.4296, 0.2135, 0.5832], ["O", 0.4802, 0.1338, 0.0415], ["Sc", 0.7814, 0.3256, 0.7884], ["Sc", 0.2512, 0.5906, 0.7029], ["O", 0.0757, 0.6336, 0.3747], ["O", 0.3887, 0.7151, 0.7834], ["O", 0.462, 0.392, 0.0289], ["O", 0.5852, 0.5774, 0.2905], ["O", 0.6471, 0.7299, 0.7517], ["O", 0.6546, 0.3006, 0.9226], ["Sc", 0.5939, 0.1036, 0.3313], ["Sc", 0.5225, 0.6027, 0.7044], ["Sc", 0.8997, 0.0266, 0.936], ["O", 0.9747, 0.1726, 0.5651], ["O", 0.3029, 0.9834, 0.5913], ["O", 0.2325, 0.2711, 0.3123], ["O", 0.9692, 0.475, 0.2336], ["Sc", 0.984, 0.5297, 0.7828], ["O", 0.6087, 0.6177, 0.5475], ["Sc", 0.4156, 0.7206, 0.9612], ["Sc", 0.1294, 0.6944, 0.991], ["O", 0.8374, 0.4746, 0.8902], ["O", 0.4862, 0.7781, 0.4029], ["O", 0.6966, 0.0451, 0.9365], ["O", 0.6395, 0.2402, 0.4457], ["Sc", 0.1669, 0.9471, 0.0504], ["Nb", 0.9434, 0.5007, 0.4004], ["O", 0.9848, 0.8311, 0.5864], ["Sc", 0.3007, 0.1524, 0.7006], ["Sc", 0.0702, 0.3223, 0.635], ["Nb", 0.3616, 0.2643, 0.4343], ["O", 0.8694, 0.6179, 0.4865], ["O", 0.9991, 0.1862, 0.2735], ["Sc", 0.7586, 0.7067, 0.5968], ["Sc", 0.8682, 0.4771, 0.0739], ["O", 0.0337, 0.3689, 0.4507], ["Sc", 0.7339, 0.638, 0.8852], ["O", 0.7397, 0.7986, 0.2199], ["O", 0.8713, 0.6734, 0.7527], ["Sc", 0.2882, 0.8649, 0.7683], ["Sc", 0.4601, 0.5935, 0.4397], ["O", 0.8084, 0.0763, 0.421], ["O", 0.384, 0.5634, 0.5927], ["O", 0.567, 0.0173, 0.7405], ["Sc", 0.4052, 0.9415, 0.4426], ["Sc", 0.5897, 0.1346, 0.6012], ["O", 0.1413, 0.7874, 0.1595], ["O", 0.5075, 0.7132, 0.1208], ["Nb", 0.4958, 0.0484, 0.8953], ["O", 0.0576, 0.9936, 0.4455], ["O", 0.0719, 0.0919, 0.9856], ["O", 0.9667, 0.316, 0.0656], ["Sc", 0.0913, 0.1659, 0.4257], ["Nb", 0.1953, 0.7182, 0.3051], ["Sc", 0.7032, 0.902, 0.7817], ["Nb", 0.1424, 0.8847, 0.5553], ["Sc", 0.0793, 0.3271, 0.2048], ["Sc", 0.2763, 0.4359, 0.9744], ["O", 0.2632, 0.0364, 0.1566], ["O", 0.7598, 0.8153, 0.951], ["O", 0.9043, 0.389, 0.6732], ["O", 0.219, 0.2382, 0.5417], ["Sc", 0.8881, 0.9934, 0.5701], ["O", 0.4476, 0.4055, 0.4128], ["O", 0.8674, 0.9619, 0.1119], ["Sc", 0.8721, 0.7692, 0.081], ["O", 0.4485, 0.2244, 0.8111], ["O", 0.5554, 0.5802, 0.919], ["O", 0.5123, 0.8946, 0.9557], ["O", 0.7427, 0.2001, 0.6601], ["Nb", 0.5804, 0.7658, 0.2602], ["O", 0.1557, 0.2305, 0.779], ["O", 0.6129, 0.4357, 0.7375], ["O", 0.3381, 0.0281, 0.8361], ["O", 0.2095, 0.292, 0.0718], ["Sc", 0.6184, 0.2483, 0.0914], ["O", 0.5515, 0.9345, 0.233], ["O", 0.283, 0.602, 0.0212], ["Sc", 0.625, 0.3892, 0.3342], ["O", 0.2407, 0.8509, 0.3991], ["O", 0.2625, 0.8318, 0.9489], ["O", 0.1277, 0.9357, 0.7244], ["O", 0.3613, 0.4584, 0.815], ["O", 0.3214, 0.6194, 0.3051], ["O", 0.7101, 0.1173, 0.1859]]}, "structure_after_r2scan": {"lattice_angstrom": [[11.136, -0.068, -0.188], [-0.068, 11.062, 0.126], [-0.188, 0.126, 11.558]], "sites_fractional": [["O", 0.5379, 0.231, 0.2408], ["Nb", 0.0647, 0.2523, 0.9388], ["O", 0.5508, 0.0151, 0.4734], ["O", 0.9836, 0.6208, 0.0501], ["Sc", 0.5874, 0.5387, 0.1034], ["Nb", 0.5118, 0.3856, 0.8681], ["O", 0.2121, 0.7469, 0.6098], ["O", 0.9187, 0.2058, 0.8649], ["Sc", 0.995, 0.8173, 0.7706], ["O", 0.1123, 0.6707, 0.8124], ["O", 0.3601, 0.1294, 0.3618], ["Sc", 0.8121, 0.3029, 0.5414], ["Sc", 0.6801, 0.9437, 0.0795], ["O", 0.1067, 0.4248, 0.9105], ["O", 0.8794, 0.9614, 0.7726], ["O", 0.7498, 0.6083, 0.0635], ["Sc", 0.8886, 0.0449, 0.249], ["Sc", 0.3672, 0.1781, 0.1592], ["O", 0.7424, 0.8858, 0.6027], ["O", 0.1161, 0.4783, 0.674], ["O", 0.6974, 0.397, 0.1632], ["O", 0.0178, 0.8512, 0.95], ["O", 0.7829, 0.4285, 0.4016], ["O", 0.4227, 0.2197, 0.5858], ["O", 0.4939, 0.1321, 0.0357], ["Sc", 0.7811, 0.3229, 0.8068], ["Sc", 0.2511, 0.589, 0.7007], ["O", 0.0514, 0.6509, 0.3515], ["O", 0.3893, 0.7119, 0.7773], ["O", 0.462, 0.3906, 0.0333], ["O", 0.5775, 0.5748, 0.2872], ["O", 0.6459, 0.7265, 0.7477], ["O", 0.657, 0.3056, 0.9327], ["Sc", 0.6344, 0.0852, 0.3355], ["Sc", 0.5192, 0.6053, 0.6938], ["Sc", 0.907, 0.0161, 0.934], ["O", 0.9397, 0.174, 0.563], ["O", 0.3064, 0.9769, 0.585], ["O", 0.1987, 0.3067, 0.3443], ["O", 0.9647, 0.4606, 0.2401], ["Sc", 0.9842, 0.5298, 0.7869], ["O", 0.6056, 0.6191, 0.5438], ["Sc", 0.4213, 0.7222, 0.9549], ["Sc", 0.1334, 0.6937, 0.9855], ["O", 0.8431, 0.4766, 0.8959], ["O", 0.4775, 0.7793, 0.3888], ["O", 0.703, 0.0482, 0.9361], ["O", 0.6639, 0.2311, 0.4454], ["Sc", 0.1834, 0.9446, 0.0425], ["Nb", 0.936, 0.5104, 0.4002], ["O", 0.9808, 0.8359, 0.5856], ["Sc", 0.3015, 0.1584, 0.7076], ["Sc", 0.0631, 0.3135, 0.6547], ["Nb", 0.3375, 0.2696, 0.4424], ["O", 0.8753, 0.6223, 0.4957], ["O", 0.9968, 0.1843, 0.2738], ["Sc", 0.7588, 0.7069, 0.5991], ["Sc", 0.8718, 0.4733, 0.0786], ["O", 0.0048, 0.3779, 0.4782], ["Sc", 0.7313, 0.6312, 0.8816], ["O", 0.7388, 0.7906, 0.2103], ["O", 0.8712, 0.6736, 0.7526], ["Sc", 0.2921, 0.8654, 0.7613], ["Sc", 0.4563, 0.5891, 0.4347], ["O", 0.8011, 0.018, 0.3911], ["O", 0.3774, 0.5599, 0.5851], ["O", 0.5763, 0.0278, 0.7372], ["Sc", 0.3956, 0.9469, 0.4335], ["Sc", 0.5837, 0.1412, 0.5936], ["O", 0.155, 0.7909, 0.15], ["O", 0.508, 0.7176, 0.1171], ["Nb", 0.5111, 0.0569, 0.8886], ["O", 0.054, 0.0072, 0.4503], ["O", 0.0769, 0.0879, 0.995], ["O", 0.9676, 0.3122, 0.0621], ["Sc", 0.0654, 0.1873, 0.4356], ["Nb", 0.1881, 0.7224, 0.2991], ["Sc", 0.7046, 0.9004, 0.7778], ["Nb", 0.1417, 0.8892, 0.552], ["Sc", 0.0804, 0.3246, 0.2035], ["Sc", 0.2805, 0.4359, 0.9791], ["O", 0.2887, 0.029, 0.1468], ["O", 0.7624, 0.8114, 0.9431], ["O", 0.8981, 0.3907, 0.6873], ["O", 0.2006, 0.2325, 0.5585], ["Sc", 0.8806, 0.9893, 0.5517], ["O", 0.447, 0.3948, 0.4039], ["O", 0.8773, 0.9477, 0.1036], ["Sc", 0.8731, 0.7607, 0.0754], ["O", 0.4505, 0.2312, 0.8161], ["O", 0.5529, 0.5809, 0.9287], ["O", 0.5198, 0.8965, 0.9463], ["O", 0.7169, 0.2324, 0.6703], ["Nb", 0.5785, 0.7657, 0.2564], ["O", 0.1592, 0.2289, 0.7927], ["O", 0.6159, 0.4547, 0.7562], ["O", 0.3505, 0.0261, 0.8258], ["O", 0.2177, 0.289, 0.0821], ["Sc", 0.638, 0.2383, 0.0957], ["O", 0.5599, 0.9375, 0.2274], ["O", 0.2891, 0.6034, 0.019], ["Sc", 0.6212, 0.3781, 0.3289], ["O", 0.2284, 0.8532, 0.3968], ["O", 0.2684, 0.8315, 0.9381], ["O", 0.1322, 0.9402, 0.7167], ["O", 0.36, 0.4605, 0.8197], ["O", 0.3045, 0.6121, 0.3135], ["O", 0.732, 0.1048, 0.1784]]}, "run_times": ["r²SCAN and HSE06 on the channel's crystal in our DFT code (8 atoms): 8 s on 16 vCPUs (Intel Xeon).", "melt and quench of the insulator on the channel with PET-MAD, 10 runs (277 atoms): 581 to 1,814 s each on 16 vCPUs (AMD EPYC, Intel Xeon).", "r²SCAN relaxation of the stack in our DFT code, 10 runs (373 atoms): 187 to 442 s each on 16 vCPUs (Intel Xeon).", "melt, quench and vibrations of the glass with PET-MAD, on its energy's gradient, 6 runs (108 atoms): 3,341 to 3,578 s each on 4 vCPUs (AMD EPYC).", "r²SCAN relaxation of the glass in our DFT code, 6 runs (108 atoms): 97 to 418 s each on 16 vCPUs (AMD EPYC, Intel Xeon).", "levels of the glass in our DFT code, once with HSE06 and twice with dielectric-dependent PBE0, 6 runs (108 atoms): 257 to 333 s each on 16 vCPUs (AMD EPYC)."]}